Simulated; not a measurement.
{"formula": "RbPb2NpCl8", "space_group": "Pmmm", "property": "effective masses", "method": {"name": "r²SCAN+rVV10 without spin–orbit coupling or phonons, as the bare bands' conductivity masses, averaged over each edge's carriers at 300 K", "program": "The DFT code and BoltzTraP2 26.3.1"}, "notes": ["A carrier's mass is the harmonic mean over directions.", "The distance to the next band is the least at one k-point, among the states within 0.1 eV of the edge.", "A density-of-states mass is that of one band with both spins which would hold as many carriers.", "The moments are held in their order, which a real crystal may have lost at 300 K. Another order, even of nearly the same energy, can halve or double a heavy mass.", "Values are capped at 50 mₑ. A heavier mass is only rough, and the interpolation's noise can make it far too light.", "In reality an actinide's 5f bands are much changed by spin–orbit coupling and by correlation, which are left out, so the figures for any edge that is made of them are only a rough guide.", "Coordinates of k are in the reciprocal axes of the conventional cell.", "The remaining notes are on the crystal's structure and ground state.", "A partly filled 5f shell has several states in r²SCAN, and a calculation can end in one that is up to 0.1 eV per atom above the lowest, with another gap and another ranking of the magnetic orders.", "The ground state's moments on neptunium are the spins alone, without the orbital moments that spin–orbit coupling brings. The real moments on neptunium, and their order, may be quite different, or they may vanish.", "r²SCAN puts the filled 5f levels of neptunium too high and the empty ones too low, so the real gap may be much wider than r²SCAN's, as it was by 1.5 to 2 eV in our tests of three dioxides.", "With spin–orbit coupling a gap in r²SCAN+rVV10 is usually too narrow, so it needn't be nearer the real one than the gap without.", "r²SCAN+rVV10 can choose the wrong magnetic order, or give one to a crystal that really has none."], "caution": "Some of these results are doubtful; see the notes after them.", "structure": {"cell": {"a": 4.982, "b": 7.111, "c": 9.724}, "sites": [["Rb", "1a", 0, 0, 0], ["Pb", "2t", 0.5, 0.5, 0.2396], ["Np", "1c", 0, 0, 0.5], ["Cl", "2o", 0.5, 0.2699, 0], ["Cl", "2p", 0.5, 0.2231, 0.5], ["Cl", "4u", 0, 0.2558, 0.2757]], "relaxed_in": "r²SCAN+rVV10", "starting_structure": "a calculated one from the Alexandria database"}, "values": {"electron_mass_mₑ": 23, "electron_masses_by_direction_mₑ": {"along a": 11, "along b": 29, "along c": "over 50"}, "electron_density_of_states_mass_mₑ": 12, "effective_density_of_conduction_states_at_300_K_per_cm3": 1e+21, "conduction_bottom_at": "zone-boundary point k = (0.5, 0.5, 0)", "distance_to_the_next_conduction_band_of_its_spin_eV": 0.01, "distance_to_the_conduction_bottom_of_the_other_spin_eV": 0.05, "hole_mass_mₑ": 17, "hole_masses_by_direction_mₑ": {"along b": 6.1, "along a": "over 50", "along c": "over 50"}, "hole_density_of_states_mass_mₑ": 11, "effective_density_of_valence_states_at_300_K_per_cm3": 8.9e+20, "valence_top_at": "zone-boundary point k = (0.5, 0, 0)", "distance_to_the_next_valence_band_of_its_spin_eV": 0.05, "distance_to_the_valence_top_of_the_other_spin_eV": 1.84}, "ground_state": {"method": "r²SCAN+rVV10", "program": "dft", "energy_above_hull_meV_per_atom": 54, "magnetic_order": "ferromagnetic", "kind_of_order_is_decided_in_this_method": false}, "notes_on_the_results": {"notes": ["The conduction band comes within 0.02 eV of its bottom at a point near k = (0.33, 0, 0.5) too.", "Electrons, whose edge lies at the zone-boundary point k = (0.5, 0.5, 0): 11.2 mₑ along a, 28.8 along b and 120 along c, with a harmonic mean of 22.6. Their band comes within 0.02 eV of that edge at a point near k = (0.33, 0, 0.5), where the gap counts as direct. Their density-of-states mass, that of one band with both spins which would hold as many carriers as all their valleys do, is 11.7 mₑ. At the edge's own wavevector, the next band of its spin lies 0.14 eV higher. Among the states within 0.1 eV of the edge, that vertical distance falls to about 0.01 eV. The other spin's edge lies about 0.05 eV higher.", "The valence band comes within 0.02 eV of its top at a point near k = (0.33, 0, 0.5) too.", "Holes, whose edge lies at the zone-boundary point k = (0.5, 0, 0): 6.11 mₑ along b, 77 along a and 980 along c, with a harmonic mean of 16.9. Their band comes within 0.02 eV of that edge at a point near k = (0.33, 0, 0.5), where the gap counts as direct. Their density-of-states mass, that of one band with both spins which would hold as many carriers as all their valleys do, is 10.8 mₑ. At the edge's own wavevector, the next band of its spin lies 0.13 eV lower. Among the states within 0.1 eV of the edge, that vertical distance falls to about 0.05 eV. The other spin's edge lies about 1.84 eV lower.", "HSE06 puts the conduction bottom at zone-boundary point k = (0, 0.5, 0), so the electrons' masses may differ from these.", "HSE06 puts the valence top at zone-boundary point k = (0, 0, 0.5), so the holes' masses may differ from these.", "The remaining notes are on the crystal's structure and ground state.", "The crystal's relaxation moved far from the starting structure.", "The crystal's relaxation began in space group P2/m with 12 atoms in the primitive cell, and ended within 0.03 Å of the higher symmetry of space group Pmmm.", "The magnetic order is undecided, since the lowest states are too close to rank with confidence."], "on_the_method": {"known_error": "We have no test on magnets or on bands as narrow as its electrons' and holes', whose masses depend strongly on the functional, and whose real carriers often hop as small polarons."}}, "run_times": {"this_property": ["r²SCAN+rVV10 single point with band energies, 7 runs (12 atoms, 120 k-points, spin-polarised): from 56 s (bands at 1 k-point) to 2.8 min (bands at 320 k-points) on 16 vCPUs (Intel Xeon), summing to 14 min.", "BoltzTraP2, band interpolation and Boltzmann transport (12 atoms, 9 bands, 673 irreducible k-points): 26 s on 4 vCPUs (AMD EPYC).", "Together these used 3.7 vCPU-hours."]}}